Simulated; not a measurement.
{"formula": "RaCo2(PO4)2", "space_group": "R-3", "property": "electric field gradients and quadrupole couplings", "method": {"name": "r²SCAN+U (U = 2.3 eV on Co)", "program": "dft", "known_error": "In our tests on 74 crystals, none a known magnet or with a U, 83 quadrupole couplings lay typically 10% from the measured ones, but small ones can be far off, and in four salts with nearly degenerate d orbitals Fe's Mössbauer splittings were mostly 1.6 to 3 times too large."}, "notes": ["The gradients are for atoms at rest. Vzz is the tensor's principal value of largest size. A coupling is the size of eQVzz/h, for the isotope's tabulated quadrupole moment Q (Stone, IAEA, INDC(NDS)-0833, 2021). A site's number counts its element's sites in the structure's order.", "We haven't compared a gradient at Ra with measurement, so the known error doesn't cover it.", "The gradients are those of the magnetic state, whose order, uneven filling of the orbitals or slight distortion can give a site a gradient or an asymmetry that the structure's symmetry forbids. Where it makes a site's atoms differ, the largest is given. An NQR line leaves out the hyperfine field of that order, which would split it.", "The values leave out spin–orbit coupling.", "The remaining notes are on the crystal's structure and ground state.", "Nearly all the compounds of Ra from which the hull is built are copies of like elements' compounds, so a missing competing phase is likelier than usual.", "In our tests on oxides, the gap in r²SCAN with a U missed measured ones by 0.5 eV on average, and was about as often too wide as too narrow.", "r²SCAN+U can choose the wrong magnetic order, or give one to a crystal that really has none."], "caution": "The crystal's structure or ground state is in some doubt; see the notes after the results.", "structure": {"cell": {"a": 4.878, "c": 23.94}, "sites": [["Ra", "3a", 0, 0, 0], ["Co", "6c", 0, 0, 0.1697], ["P", "6c", 0, 0, 0.4281], ["O", "6c", 0, 0, 0.3647], ["O", "18f", 0.0098, 0.3073, 0.5509]], "relaxed_in": "r²SCAN+U (U = 2.3 eV on Co)", "starting_structure": "a guess, made by putting other elements into another crystal's structure, with its cell estimated from like compounds, by learned potentials and a fit to DFT's volumes"}, "values": {"sites": {"Ra": {"Vzz_1e21_V_per_m2": 26.2, "asymmetry": 0.0}, "Co": {"Vzz_1e21_V_per_m2": 10.6, "asymmetry": 0.0, "Vzz_axis": "along c", "isotope": "59Co", "quadrupole_coupling_size_MHz": 108, "highest_NQR_line_MHz": 23.1}, "P": {"Vzz_1e21_V_per_m2": -2.48, "asymmetry": 0.0}, "O1": {"Vzz_1e21_V_per_m2": 7.72, "asymmetry": 0.0, "isotope": "17O", "quadrupole_coupling_size_MHz": 4.78, "highest_NQR_line_MHz": 1.43}, "O2": {"Vzz_1e21_V_per_m2": 9.73, "asymmetry": 0.21, "isotope": "17O", "quadrupole_coupling_size_MHz": 6.02, "highest_NQR_line_MHz": 1.79}}}, "ground_state": {"method": "r²SCAN+U", "program": "dft", "energy_above_hull_meV_per_atom": 0, "magnetic_order": "ferromagnetic", "kind_of_order_is_decided_in_this_method": false}, "notes_on_the_results": {"notes": ["By Löwdin's projections, Co's d orbitals hold 7.23 electrons, and dxy + dx²−y² − (dxz + dyz)/2 − dz² is +0.44, with z along the axis of Vzz. These counts move charge from anions to cations, so they compare only between sites with like neighbours, and to about 0.03 electron. A positive imbalance makes Vzz more positive, but uneven p orbitals, which aren't counted, often outweigh it.", "The remaining notes are on the crystal's structure and ground state.", "The magnetic order is undecided, since the lowest states are too close to rank with confidence.", "The electrons with a U may settle in several states, and this is the lowest that a search found in this cell."]}, "run_times": {"this_property": ["r²SCAN+U single point with electric field gradients (13 atoms, 256 k-points, spin-polarised): 32 s on 16 vCPUs (Intel Xeon).", "r²SCAN+U single point (13 atoms, 256 k-points, spin-polarised): 20 s on 16 vCPUs (Intel Xeon).", "Together these used 14 vCPU-minutes."]}}